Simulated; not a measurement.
{"formula": "CsAu2AsS4", "space_group": "I222", "property": "electric field gradients and quadrupole couplings", "method": {"name": "r²SCAN+rVV10", "program": "dft", "known_error": "These runs use's own PAW data, which differ from the ground state's."}, "notes": ["The gradients are for atoms at rest. Vzz is the tensor's principal value of largest size. A coupling is the size of eQVzz/h, for the isotope's tabulated quadrupole moment Q (Stone, IAEA, INDC(NDS)-0833, 2021).", "Spin–orbit coupling is left out, which can move the gradients at and beside Au. In our tests it moved some heavy elements' by next to nothing, and Bi's in Bi₂Se₃ by over half.", "The remaining notes are on the crystal's structure and ground state.", "The gap in r²SCAN+rVV10 is typically 20 to 30% too narrow, by our tests."], "caution": "Some of these results are doubtful; see the notes after them.", "values": {"sites": {"Cs": {"Vzz_1e21_V_per_m2": 4.82, "asymmetry": 0.44, "isotope": "133Cs", "quadrupole_coupling_size_MHz": 0.4, "highest_NQR_line_MHz": 0.084}, "Au": {"Vzz_1e21_V_per_m2": -48.7, "asymmetry": 0.25, "Vzz_axis": "towards a neighbouring S", "isotope": "197Au", "quadrupole_coupling_size_MHz": 644, "highest_NQR_line_MHz": 325}, "As": {"Vzz_1e21_V_per_m2": -0.5, "asymmetry": 0.66, "isotope": "75As", "quadrupole_coupling_size_MHz": 3.74, "highest_NQR_line_MHz": 2.0}, "S": {"Vzz_1e21_V_per_m2": 20.0, "asymmetry": 0.84, "isotope": "33S", "quadrupole_coupling_size_MHz": 33.6, "highest_NQR_line_MHz": 18.7}}}, "structure": {"cell": {"a": 6.18, "b": 8.133, "c": 8.877}, "sites": [["Cs", "2a", 0, 0, 0], ["Au", "4j", 0, 0.5, 0.1672], ["As", "2c", 0, 0, 0.5], ["S", "8k", 0.1937, 0.1614, 0.3525]], "relaxed_in": "r²SCAN+rVV10", "starting_structure": "a calculated one from the Alexandria database"}, "ground_state": {"method": "r²SCAN+rVV10", "program": "dft", "energy_above_hull_meV_per_atom": 40, "magnetic_order": "none"}, "notes_on_the_results": {"notes": ["By Löwdin's projections in the DFT code, Au's d orbitals hold 9.67 electrons, and dxy + dx²−y² − (dxz + dyz)/2 − dz² is +0.24, with z along the axis of Vzz. These counts move charge from anions to cations, so they compare only between sites with like neighbours, and to about 0.03 electron. A positive imbalance makes Vzz more positive, but uneven p orbitals, which aren't counted, often outweigh it.", "The gradient at Au is less sure than the known error says. Those of linear gold(I) were 11 to 38% too small, and those of square-planar gold(III) up to 1.9 mm/s off, most of all where the measured one is near zero.", "Where the asymmetry is near 1, Vzz's sign and axis say little."]}, "run_times": {"this_property": ["r²SCAN+rVV10 single point with electric field gradients (8 atoms, 192 k-points): 22 s on 4 vCPUs (Intel Xeon).", "r²SCAN+rVV10 single point (8 atoms, 192 k-points): 31 s on 4 vCPUs (Intel Xeon).", "Together these used 3.5 vCPU-minutes."]}}